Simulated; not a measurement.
{"formula": "KInMo2O8", "space_group": "Pnma", "property": "spin–orbit splittings at the band edges", "method": {"name": "r²SCAN with spin–orbit coupling", "program": "dft", "known_error": "In our tests on 11 semiconductors with no atom heavier than tellurium, r²SCAN's split-off energies were typically 5% under the measured ones (in Carrier and Wei, arXiv:cond-mat/0403409), while its gaps are usually too narrow, and its spin splittings have had only one test against measurement (Sakano et al., arXiv:1205.3005)."}, "notes": ["The bands, and so the gap, were made self-consistent with spin–orbit coupling, with no atom moved.", "The crystal has an inversion, which with time reversal keeps every level twofold, so no band's spins are split.", "Coordinates of k are in the reciprocal axes of the conventional cell.", "The remaining notes are on the crystal's structure and ground state.", "In a wide-gap oxide of Ti, V, Nb, Ta, Mo or W, the gap in r²SCAN is typically 0 to 15% below the measured edge of absorption, by our tests."], "values": {"r²SCAN_gap_without_the_coupling_eV": 4.24, "r²SCAN_gap_with_the_coupling_eV": 4.24, "valence_top_at": "Γ", "conduction_bottom_at": "near k = (0, 0.5, 0.42)", "valence_spin_splitting_meV": 0, "valence_spin_splitting_coefficient_α_eV_Å": 0, "conduction_spin_splitting_meV": 0, "conduction_spin_splitting_coefficient_α_eV_Å": 0}, "structure": {"cell": {"a": 14.821, "b": 5.878, "c": 8.781}, "sites": [["K", "4c", 0.1262, 0.25, 0.0503], ["In", "4c", 0.3937, 0.25, 0.1961], ["Mo", "4c", 0.2171, 0.25, 0.4977], ["Mo", "4c", 0.4609, 0.25, 0.7844], ["O", "4c", 0.14, 0.25, 0.3528], ["O", "4c", 0.3262, 0.25, 0.4095], ["O", "4c", 0.3516, 0.25, 0.7201], ["O", "4c", 0.4652, 0.25, 0.985], ["O", "8d", 0.0188, 0.0069, 0.7922], ["O", "8d", 0.198, 0.503, 0.6057]], "relaxed_in": "r²SCAN", "starting_structure": "a measured one from the Crystallography Open Database"}, "ground_state": {"method": "r²SCAN", "program": "dft", "energy_above_hull_meV_per_atom": 0, "magnetic_order": "none"}, "notes_on_the_results": {"notes": ["Without the coupling, neither edge is a threefold level that lies clear of the other bands, so no split-off energy is given."]}, "run_times": {"this_property": ["r²SCAN+SOC single point with band energies (48 atoms, 12 k-points, with a search for the band edges over many further k-points): 41 s on 16 vCPUs (AMD EPYC)."]}}